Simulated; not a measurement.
{"formula": "Li2YbVF8", "space_group": "I-4", "property": "Bader charges", "method": {"name": "r²SCAN+U (U = 1 eV on V), with Bader's analysis of the density", "program": "our DFT code", "known_error": "In our tests on over 100 crystals, our DFT code's and VASP's mean charges of an element differed by 0.01 e in the median, and by about 0.3 e at most, in perchlorates, where our DFT code's match a calculation with all the electrons."}, "notes": ["A Bader charge is not an oxidation state: in a salt it's usually smaller, and in an alloy it also counts how the atoms share the space.", "Our own script averages the atoms' charges, and gives any maximum of the density on a bond between two like atoms of a non-metal or metalloid to those atoms.", "The values leave out spin–orbit coupling.", "The remaining notes are on the crystal's structure and ground state.", "r²SCAN binds trivalent Yb too weakly, by about 0.6 eV for each Yb atom beyond its usual error, and divalent YbCl₂ by 0.4, in our tests against measurement. It also puts Yb's filled 4f levels too high, which narrows the gap of a compound of divalent Yb or closes it.", "Beside the open 4f shell of trivalent Ce, Eu or Yb, the gap in r²SCAN+U usually opens at the 4f levels, and was 4 to 8 times too narrow in our tests on five oxides.", "With spin–orbit coupling a gap in r²SCAN+U is usually too narrow, so it needn't be nearer the real one than the gap without.", "r²SCAN+U can choose the wrong magnetic order, or give one to a crystal that really has none."], "values": {"mean_charges_e": {"Li": 0.92, "Yb": 2.33, "V": 2.17, "F": -0.79}, "mean_basin_volumes_Å3": {"Li": 3.0, "Yb": 11.3, "V": 7.8, "F": 12.7}}, "structure": {"cell": {"a": 4.992, "c": 10.191}, "sites": [["Li", "2a", 0, 0, 0], ["Li", "2c", 0, 0.5, 0.25], ["Yb", "2b", 0, 0, 0.5], ["V", "2d", 0, 0.5, 0.75], ["F", "8g", 0.1732, 0.2744, 0.9069], ["F", "8g", 0.198, 0.7812, 0.3329]], "relaxed_in": "r²SCAN+U (U = 1 eV on V)", "starting_structure": "a calculated one from the Alexandria database"}, "ground_state": {"method": "r²SCAN+U", "program": "our DFT code", "energy_above_hull_meV_per_atom": 49, "magnetic_order": "ferrimagnetic"}, "run_times": {"this_property": ["Our DFT code, r²SCAN+U single point with Bader charges (12 atoms, 288 k-points, spin-polarised): 3.8 min on 4 vCPUs (Intel Xeon)."]}}